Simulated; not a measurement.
{"formula": "GdNiP", "space_group": "P6_3/mmc", "property": "orbital make-up of the electronic states", "method": {"name": "r²SCAN, with Löwdin's projections of the states", "program": "our DFT code", "known_error": "In our tests on 61 crystals, our DFT code and VASP agreed within 0.05 eV on a centre and 1 point on a share nine times in ten, but another choice of orbitals often changes a share by 10 to 60% of itself, and typically moves a centre by 0.1 eV, or by 0.3 for an early metal's d and 0.7 for a metal's p."}, "notes": ["Our DFT code projects the states on free atoms' orbitals, made orthogonal by Löwdin's method, and our own script averages over energy, so counts and shares are approximate.", "A shell's centre is the mean energy of the middle 80% of its filled states, over all its element's atoms, and its marks are the means around their 10% and 90% points. Its count includes its share of the bonds, so a formally empty shell has one too.", "r²SCAN puts Gd's filled 4f states about 3 eV too high, and its empty ones too low.", "Energies are from the Fermi level, and states are counted down to −12 eV, or −17 for Gd 5d and P 3p. A shell may have gaps between its marks, so its centre is a mean and needn't be a level. Weight in a distant band can pull a mark far out, and the centre too.", "Densities of states are of both spins, and are converged to about 5%, except beside narrow peaks and in dips. Those at the Fermi level are averaged over about 0.1 eV, so beside a steep edge they take in its tail.", "The rest of the states lies in shells that aren't named, such as most elements' outer s, or in no orbital, as between the atoms. Most metals' empty p shells aren't projected on, so their neighbours' counts and shares take in part of that weight.", "The d shell of Gd is wide enough to take in part of the neighbours' states, so its weight in the filled states and at the Fermi level can be too high.", "These states are calculated without spin–orbit coupling, which would split Gd 4f.", "The remaining notes are on the crystal's structure and ground state.", "r²SCAN can choose the wrong magnetic order in a metal."], "structure": {"cell": {"a": 3.887, "c": 15.821}, "sites": [["Gd", "2a", 0, 0, 0], ["Gd", "2b", 0, 0, 0.25], ["Ni", "4f", "1/3", "2/3", 0.1259], ["P", "4f", "1/3", "2/3", 0.624]], "relaxed_in": "r²SCAN", "starting_structure": "a calculated one from the Open Quantum Materials Database"}, "values": {"filled_shells": {"Gd 5d": {"electrons_per_atom": 2.2, "centre_eV": null, "lower_mark_eV": null, "upper_mark_eV": -0.5}, "Gd 4f": {"electrons_per_atom": 7.1, "centre_eV": -5.06, "lower_mark_eV": -5.2, "upper_mark_eV": -4.9}, "Ni 3d": {"electrons_per_atom": 8.9, "centre_eV": -2.0, "lower_mark_eV": -3.9, "upper_mark_eV": -0.9}, "P 3p": {"electrons_per_atom": 3.9, "centre_eV": -3.81, "lower_mark_eV": -5.6, "upper_mark_eV": -1.0}}, "states_at_the_fermi_level_per_eV_per_atom": 0.37, "mean_states_per_eV_per_atom_in_ranges_from_the_fermi_level": {"−1.5 to 0 eV": 0.89, "−0.3 to 0 eV": 0.41, "0 to 0.3 eV": 0.33, "0 to 1.5 eV": 0.42}, "shares_at_the_fermi_level_percent": {"Gd 5d": 39, "Ni 3d": 35, "P 3p": 15, "Gd 4f": 2, "the rest": 9}, "states_at_the_fermi_level_per_eV_per_atom_of_its_element": {"Gd 5d": 0.43, "Gd 4f": 0.018, "Ni 3d": 0.38, "P 3p": 0.17}}, "ground_state": {"method": "r²SCAN", "program": "our DFT code", "energy_above_hull_meV_per_atom": 0, "magnetic_order": "ferromagnetic"}, "notes_on_the_results": {"notes": ["Part of Gd 5d lies far down, among the s bands, which pull its lower mark down to −8.7 eV, and can pull its centre too, which comes out at −2.94 eV, so neither is given as a value.", "Within 1.5 eV of the Fermi level the density of states, per eV and atom and averaged over about 0.1 eV, is highest (1.33) at −1.40 eV. It stays above half of that from −2.58 to −0.53 eV, which reaches beyond those 1.5 eV. Within 1.5 eV of the Fermi level it is lowest (0.24) at the upper end of that range."]}, "run_times": {"this_property": ["Our DFT code, r²SCAN single point with density of states (12 atoms, 363 k-points, 2,000-point k-mesh for the density of states, spin-polarised): 57 s on 16 vCPUs (AMD EPYC)."]}}